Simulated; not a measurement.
{"formula": "C12H15NOS", "space_group": "P-1", "property": "relaxed structure and formation energy", "method": {"name": "r²SCAN+rVV10", "program": "dft", "known_error": "On molecular and organic crystals with hydrogen in our tests, none with a Hubbard U, it put 14 formation energies 0.1 eV per atom below their measured enthalpies, and made volumes 5% too small, on average. Its competing phases and elements may have used any of our builds. Put on one zero, their energies agreed within 0.13 meV per atom in nine of ten, but about one magnetic run in fifty ended in another state."}, "notes": ["The hull is built from a list of measured and predicted phases of these elements, in the same method. Most of those were relaxed by a learned potential and then loosely by DFT, which in a few left the potential's cell as it was.", "The formation energy leaves out zero-point energy, which matters with so much hydrogen, and in our tests those of compounds rich in N–H bonds lay 0.06 to 0.19 eV per atom below their measured enthalpies.", "The cohesive energy is relative to free atoms, and not to free molecules.", "An organic compound can lie far above the hull and still keep, since its bonds change only over high barriers.", "The groups are judged by their atoms' distances, and leave out bonds to metals.", "A label such as C1 counts that element's sites, in the structure's order.", "The formation energy is relative to graphite, H₂ molecules, O₂ molecules, N₂ molecules and orthorhombic S₈.", "Our list of phases has no other structure of this formula, so none was compared.", "In a crystal of molecules, the gap in r²SCAN+rVV10 was typically 35 to 45% narrower than by G₀W₀ in our tests."], "values": {"formation_energy_eV_per_atom": -0.126, "energy_above_hull_meV_per_atom": 148, "cohesive_energy_eV_per_atom": 4.74, "band_gap_eV": 2.55, "gap_is_direct": false, "least_direct_gap_eV": 2.6, "density_g_per_cm3": 1.39, "volume_Å3_per_atom": 8.81, "magnetic_order": "none", "covalent_groups_of_non_metals_per_formula_unit": {"C12H15NOS": 1}, "dimensions_of_bonding": 0, "is_polar": false, "nearest_neighbours_Å": {"H–N": 1.03, "C–H": 1.08, "C–O": 1.25, "C–N": 1.35, "C–C": 1.38, "C–S": 1.76}, "neighbours": {"C1, C7, C8, C11 and C12": "1 H at 1.08 Å and 2 C at 1.38 to 1.42 Å (C–C–C 120 to 124°)", "C2": "1 O at 1.25 Å and 2 C at 1.42 and 1.51 Å", "C3 and C10": "1 N at 1.35 to 1.40 Å and 2 C at 1.38 to 1.49 Å", "C4": "3 H at 1.09 Å and 1 S at 1.80 Å", "C5 and C6": "3 H at 1.09 to 1.10 Å and 1 C at 1.49 to 1.51 Å", "C9": "2 C at 1.39 and 1.41 Å (119° apart) and 1 S at 1.76 Å", "H1, H2, H4, H5, H6, H7, H8, H9, H10, H11, H12, H13, H14 and H15": "1 C at 1.08 to 1.10 Å", "H3": "1 N at 1.03 Å, facing 1 O at 1.78 Å (N–H···O 138°)", "O": "1 C at 1.25 Å", "N": "1 H at 1.03 Å and 2 C at 1.35 and 1.40 Å (C–N–C 129°)", "S": "2 C at 1.76 and 1.80 Å (103° apart)"}, "lowest_mixture_of_other_formulas": [{"formula": "CH4", "space_group": "I-43m", "share_of_atoms": 0.375, "formation_energy_eV_per_atom": -0.258, "structure_is_from": "the Materials Project"}, {"formula": "C", "share_of_atoms": 0.325}, {"formula": "(NH4)2S", "space_group": "Fm-3m", "share_of_atoms": 0.138, "formation_energy_eV_per_atom": -0.377, "structure_is_from": "OQMD"}, {"formula": "H2O", "space_group": "R-3", "share_of_atoms": 0.1, "formation_energy_eV_per_atom": -1.067, "structure_is_from": "the Materials Project"}, {"formula": "(NH4)2S5", "space_group": "P2_1/c", "share_of_atoms": 0.062, "formation_energy_eV_per_atom": -0.3, "structure_is_from": "the Materials Project"}], "energy_above_that_mixture_meV_per_atom": 148}, "structure": {"cell": {"a": 7.769, "b": 7.655, "c": 10.144, "alpha": 111.36, "beta": 107.07, "gamma": 92.82}, "sites": [["C", "2i", 0.0096, 0.2702, 0.0354], ["C", "2i", 0.12, 0.155, 0.9634], ["C", "2i", 0.1532, 0.6913, 0.0408], ["C", "2i", 0.2358, 0.6912, 0.6283], ["C", "2i", 0.261, 0.5714, 0.9547], ["C", "2i", 0.2938, 0.1283, 0.064], ["C", "2i", 0.2864, 0.1811, 0.6212], ["C", "2i", 0.2842, 0.2113, 0.4937], ["C", "2i", 0.3847, 0.7252, 0.419], ["C", "2i", 0.3824, 0.7582, 0.2905], ["C", "2i", 0.4474, 0.2596, 0.4747], ["C", "2i", 0.4526, 0.1968, 0.7283], ["H", "2i", 0.0551, 0.3327, 0.157], ["H", "2i", 0.1073, 0.6647, 0.6466], ["H", "2i", 0.1218, 0.8329, 0.2372], ["H", "2i", 0.1554, 0.1954, 0.4076], ["H", "2i", 0.1606, 0.1412, 0.637], ["H", "2i", 0.1686, 0.4671, 0.8476], ["H", "2i", 0.2667, 0.0842, 0.148], ["H", "2i", 0.3054, 0.8357, 0.7047], ["H", "2i", 0.3176, 0.5849, 0.6461], ["H", "2i", 0.3447, 0.4981, 0.0166], ["H", "2i", 0.3558, 0.0219, -0.0031], ["H", "2i", 0.3525, 0.6589, 0.9299], ["H", "2i", 0.39, 0.2637, 0.1248], ["H", "2i", 0.4439, 0.2864, 0.3766], ["H", "2i", 0.4542, 0.1664, 0.8249], ["O", "2i", 0.0828, 0.0798, 0.8239], ["N", "2i", 0.2129, 0.7601, 0.192], ["S", "2i", 0.1728, 0.6683, 0.4368]], "relaxed_in": "r²SCAN+rVV10", "before_relaxation": {"source": "a measured one from the Crystallography Open Database", "space_group": "P-1", "cell": {"a": 7.828, "b": 8.018, "c": 10.21, "alpha": 112.79, "beta": 106.59, "gamma": 92.62}, "sites": [["C", "2i", 0.0056, 0.2708, 0.0308], ["C", "2i", 0.1166, 0.1563, 0.96], ["C", "2i", 0.1551, 0.6967, 0.0465], ["C", "2i", 0.2292, 0.6907, 0.6224], ["C", "2i", 0.2624, 0.5751, 0.9611], ["C", "2i", 0.2893, 0.1366, 0.0628], ["C", "2i", 0.2892, 0.1789, 0.6187], ["C", "2i", 0.2886, 0.2163, 0.4974], ["C", "2i", 0.3834, 0.7275, 0.4177], ["C", "2i", 0.3834, 0.7666, 0.2952], ["C", "2i", 0.4511, 0.2652, 0.4798], ["C", "2i", 0.4529, 0.1865, 0.7212], ["H", "2i", 0.045, 0.328, 0.1377], ["H", "2i", 0.1183, 0.6696, 0.6444], ["H", "2i", 0.141, 0.833, 0.244], ["H", "2i", 0.1768, 0.2087, 0.4255], ["H", "2i", 0.1784, 0.1482, 0.6317], ["H", "2i", 0.1804, 0.4852, 0.8635], ["H", "2i", 0.26, 0.0907, 0.1313], ["H", "2i", 0.2965, 0.8146, 0.6919], ["H", "2i", 0.3044, 0.5998, 0.6346], ["H", "2i", 0.3269, 0.5105, 0.0188], ["H", "2i", 0.3503, 0.0498, 0.0023], ["H", "2i", 0.3501, 0.6502, 0.9453], ["H", "2i", 0.3693, 0.2566, 0.1214], ["H", "2i", 0.4492, 0.2937, 0.3974], ["H", "2i", 0.4534, 0.1592, 0.8039], ["O", "2i", 0.0807, 0.0764, 0.8216], ["N", "2i", 0.2151, 0.771, 0.1979], ["S", "2i", 0.1713, 0.6688, 0.4325]]}}, "measured": ["Measured at 133 K: a = 7.828 Å, b = 8.018 Å, c = 10.210 Å, α = 112.79°, β = 106.59° and γ = 92.62° (Sachse et al., Inorganic chemistry, 2007; COD 4333254). The relaxed volume is 5.1% smaller. In the measured cell, the relaxed fractional coordinates put every atom but H within 0.09 Å of its measured place, and every H within 0.22 Å. A measured place of H is often rough, above all where it was found with X-rays, which hardly see H and put it too near the atom that it is bonded to."], "notes_on_the_results": {"notes": ["DFT reaches this structure both by itself and after a learned potential has taken the relaxation's first steps. No distortion of lower symmetry was looked for, except any that an order of spins or orbitals brings, so the crystal may be unstable against one.", "Its volume ends 5% smaller than in the measured structure from which it began. The calculation leaves out thermal and zero-point expansion.", "The strongest bonds, judged by their lengths, form separate C₁₂H₁₅ONS groups, and the shortest contact between those is H–H at 2.23 Å. Between atoms other than H it is C–O at 3.21 Å.", "No moments survive from a start with parallel spins.", "The band gap is indirect, from a point near k = (−0.15, 0.24, 0.4) to Γ. The least direct gap lies at a point near k = (−0.08, 0.11, 0.2). Here k is in the reciprocal axes of the conventional cell."]}, "run_times": {"relaxation_and_ground_state": ["The learned potential PET-MAD, first guess at the structure, which DFT may not use (60 atoms): 28 s on 4 vCPUs (Intel Xeon).", "r²SCAN+rVV10 single point, 2 runs (60 atoms, spin-polarised): 13 s (3×3×3 k-mesh) and 15 s (18 k-points) on 16 vCPUs.", "r²SCAN+rVV10 relaxation, 4 runs (60 atoms): from 14 s (3×3×3 k-mesh, 2 steps) to 44 s (84 k-points, 2 steps) on 16 vCPUs (Intel Xeon), summing to 2.0 min.", "r²SCAN+rVV10 single point with band energies, 3 runs (60 atoms, 3×3×3 k-mesh): from 10 s (bands at 15 k-points) to 25 s (bands at 107 k-points) on 16 vCPUs, summing to 55 s.", "Together these used 55 vCPU-minutes."]}}